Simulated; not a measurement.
{"property": "hyperfine couplings of a paramagnetic defect, as ESR and ENDOR would see them", "host": "rock-salt MgO", "formula": "MgO", "defect": "B on a site of Mg next to Li on a site of Mg", "symbol": "B_Mg–Li_Mg", "charge": 1, "spin_S": "1/2", "method": "Every coupling is calculated by DFT, and not measured, in the plane-wave PAW program VASP 6.6.1 (a patched build), with the tensors as in Szász, Hornos, Marsman and Gali (Phys. Rev. B 88, 075202). Each is under its method's name: the screened hybrid HSE06; DD-PBE0, an unscreened hybrid with a share of 1/ε∞ = 0.333 of exact exchange (with ε∞ from r²SCAN in our DFT code); the meta-GGA r²SCAN; or the GGA PBEsol. With less exact exchange a trapped carrier tends to spread further. The cell has 160 sites, on r²SCAN's lattice from our DFT code, with the Γ point alone, a cutoff of 435 eV and the PAW files B, Li_sv_GW, Mg_pv and O. The starting structure and the spin came from an earlier search over sites, shapes and spins, in r²SCAN and HSE06 in our DFT code. HSE06 relaxed it at that spin, aiming at forces under 0.05 eV/Å. Each method was then made self-consistent at that one structure and spin, from HSE06's orbitals. The contact term includes VASP's perturbative term for the core's polarisation at B and O, which VASP finds with a GGA's potential in every method. It leaves out the frozen core's polarisation at Mg. The calculation is scalar-relativistic, with no spin–orbit coupling, and so has no g shift and no orbital term. It has no vibrations either. Nuclear spins, moments and abundances are from EasySpin's table, after Stone (IAEA INDC(NDS)-0658 and 0650).", "lab_check": "For nuclei other than transition-metal guests' own, the method passed its check against 73 measured couplings of 45 centres: HSE06's median error in a coupling's size was 7%, with 65 within 30%. DD-PBE0's was 7%, r²SCAN's 10% and PBEsol's 19%. HSE06's median error in 16 measured quadrupole couplings' sizes was 8%, and 58 of 71 centres had the point group of their source's model. Signs weren't checked, and many of the measured values were read from abstracts or from others' tables. Another 8 measured centres have no finished calculation.", "known_error": "In tests in HSE06 on a few centres, the largest coupling of the atom with the most spin changed by up to 7% in a cell twice as large (5 centres, in SiC, AlN, Si₃N₄ and HfO₂), by up to 3% with a higher cutoff and finer grids (9 centres), and by under 1% when relaxed further (10). In the first two of those tests, weaker couplings changed by up to 11% and 6%. All of those were at the Γ point. For five more centres in smaller cells of InGaZnO₄, In₂O₃ and ZnO, three of them at a mean-value point, the higher cutoff and finer grids changed none by over 4%. In narrower gaps the spin reaches further, and the errors are larger: for Se⁺ in Si, in PBEsol, 512 sites on a mesh changed the nearest Si's coupling by about 20%, and a weaker one by over a factor of two. Each PAW file was tested on a few small radicals or free ions, against all-electron X2C in PySCF in the same functional, with the coupling's operator by our own code. Each isotope below has VASP's error in a for the worst test with s-like spin, and for the worst with pure p or d spin, whose a comes from polarisation alone, where there was such a test. Those errors are percentages of the all-electron HSE06 value, and a positive one lies on the side away from zero. With p or d spin, much of r²SCAN's and PBEsol's difference from HSE06 in a is this error in the core's treatment, so b and the atoms' spins compare the functionals more fairly. The field gradients weren't tested in that way. Quadrupole couplings of B, Zn, Ga, Ge and In may be somewhat off. Searching 61 defects again, with three times the random moves, found a lower state at 7 of their 183 stable charges (4%).", "definitions": "Couplings are for H = S·A·I, with the state's whole spin S, and include the sign of the isotope's magnetic moment. The isotropic part a is the contact term. The axial part b is half of the dipolar principal value of largest size, so an axial tensor has a + 2b along its axis and a − b across it. At g = 2, 28.0 MHz splits a line by 1 mT. Vzz is the electric field gradient's principal value of largest size, and η is |Vxx − Vyy|/|Vzz|. In the methods other than HSE06, b and Vzz are from the principal values whose axes lie nearest to HSE06's. An atom's spin is the net spin, in electrons, of all the space that is nearer to it than to any other atom, so a vacancy's is shared among its neighbours. The parts by angular momentum are those within its PAW sphere, which misses much of a diffuse orbital and can take in some of a neighbour's. Places are in Å from the defect's middle. They and the axes are in the Cartesian frame of the primitive cell below. A small v is a vacancy.", "notes": ["DD-PBE0 gathers the spin more tightly, and has a force of 0.2 eV/Å at this structure. In a host that screens so weakly HSE06 can still spread a hole too far.", "The quadrupole coupling of Li may be somewhat too large. "], "structure_in_HSE06": {"in_words": "One B lies 0.97 Å from a 6-fold site of Mg, with 3 O at 1.39 to 1.42 Å, 2 Mg at 2.41 Å and 1 Li at 2.44 Å. One Li lies on a 6-fold site of Mg, with 6 O at 1.99 to 2.26 Å and 1 B at 2.44 Å. Those two atoms are 2.44 Å apart.", "atoms_as_element_x_y_z_spin": ["B -0.84 0.84 0.28 0.00", "Li 0.84 -0.84 -0.28 0.00", "O -1.36 -0.36 -0.20 0.01", "O 0.36 1.37 -0.20 0.01", "O -1.31 1.31 1.53 0.00", "O 0.67 -2.82 -0.24 0.00", "O 2.82 -0.67 -0.24 0.00", "O 0.67 -0.67 -2.38 0.00", "O 0.67 -0.67 1.92 0.00", "Mg 0.78 1.41 1.96 0.00", "Mg -1.40 -0.78 1.97 0.00", "Mg 2.78 -2.77 -0.23 0.00", "O -1.44 1.44 -2.38 0.76", "Mg 2.76 -0.69 -2.32 0.00", "Mg 0.69 -2.77 -2.32 0.00", "Mg 2.77 -0.70 1.84 0.00", "Mg 0.70 -2.77 1.85 0.00", "O -3.65 1.43 -0.26 0.03", "O -1.42 3.66 -0.25 0.03"]}, "spin_on_all_atoms_by_element": {"HSE06": {"B": 0.0, "Li": 0.0, "Mg": -0.02, "O": 1.02}, "DD-PBE0": {"B": 0.0, "Li": 0.0, "Mg": -0.01, "O": 1.02}, "r²SCAN": {"B": 0.0, "Li": 0.0, "Mg": -0.03, "O": 1.03}, "PBEsol": {"B": 0.0, "Li": 0.0, "Mg": -0.01, "O": 1.01}}, "isotopes": {"¹¹B": {"I": "3/2", "γ/2π_MHz/T": 13.663, "Q_barn": 0.04059, "natural_abundance_percent": 80.1, "tests_on_radicals": {"with s-like spin": {"all_electron_a_in_HSE06_MHz": 375, "VASP's_error_percent": {"HSE06": 1, "r²SCAN": 2, "PBEsol": 4}}, "with pure p spin": {"all_electron_a_in_HSE06_MHz": -22.0, "VASP's_error_percent": {"HSE06": 99, "r²SCAN": -81, "PBEsol": 5}}, "VASP's_error_in_b_in_HSE06_percent": 2}}, "⁷Li": {"I": "3/2", "γ/2π_MHz/T": 16.548, "Q_barn": -0.04, "natural_abundance_percent": 92.41, "tests_on_radicals": {"with s-like spin": {"all_electron_a_in_HSE06_MHz": 385, "VASP's_error_percent": {"HSE06": -5, "r²SCAN": -7, "PBEsol": -4}}}}, "¹⁷O": {"I": "5/2", "γ/2π_MHz/T": -5.774, "Q_barn": -0.0256, "natural_abundance_percent": 0.038, "tests_on_radicals": {"with s-like spin": {"all_electron_a_in_HSE06_MHz": -275, "VASP's_error_percent": {"HSE06": 3, "r²SCAN": 15, "PBEsol": 6}}, "with pure p spin": {"all_electron_a_in_HSE06_MHz": -58.8, "VASP's_error_percent": {"HSE06": 5, "r²SCAN": 69, "PBEsol": 19}}, "VASP's_error_in_b_in_HSE06_percent": 2}}, "²⁵Mg": {"I": "5/2", "γ/2π_MHz/T": -2.608, "Q_barn": 0.199, "natural_abundance_percent": 10.0, "tests_on_radicals": {"with s-like spin": {"all_electron_a_in_HSE06_MHz": -177, "VASP's_error_percent": {"HSE06": 0, "r²SCAN": -6, "PBEsol": 0}}, "VASP's_error_in_b_in_HSE06_percent": 1}}}, "about_the_shells": "No symmetry was imposed on the runs. The approximate point group has those of the crystal's operations that keep the nearby atoms within 0.07 Å (0.2 Å in a flexible network, if its bonds match), and the main spins and their couplings within 15%, in HSE06 or on a mesh if one was run. Spins and tensors are averaged over it, since the supercell and its k-point often have less symmetry than the defect. Where they split like nuclei by more than that, the group found is too low. A shell is the nuclei of one element that lie about as far from the defect's middle and whose principal values match within about 5% of the largest, by symmetry or by chance. Its values are their mean, and its place, neighbours and axis are those of one of them. Only the defect's own atoms, those with the most spin and the most strongly coupled are given, and none that lies nearly as close to the defect's image in the next cell. The values are for one frozen structure, whose spin can be gathered on fewer atoms than ESR finds. A real centre that hops or tunnels between like distortions shows their average, and one on another of the host's sites may differ.", "approximate_point_group": "Cs", "shells": [{"nucleus": "¹¹B", "count": 1, "role": "the defect's own", "place_Å": "-0.84 0.84 0.28", "from_the_nearest_atom_with_the_most_spin_Å": 2.79, "neighbours": "3 O at 1.39 to 1.42 Å, 2 Mg at 2.41 Å and 1 Li at 2.44 Å", "spin_on_each_atom": {"HSE06": -0.002, "DD-PBE0": -0.002, "r²SCAN": -0.002, "PBEsol": -0.001}, "spin_in_its_sphere_in_HSE06": {"p": -0.001}, "isotropic_a_MHz": {"HSE06": -0.1, "DD-PBE0": -0.16, "r²SCAN": -0.32, "PBEsol": -0.41}, "core's_part_of_a_in_HSE06_MHz": 0.12, "axial_b_MHz": {"HSE06": 0.89, "DD-PBE0": 0.99, "r²SCAN": 0.62, "PBEsol": 0.47}, "principal_values_in_HSE06_MHz": [1.69, -1.17, -0.81], "axis_of_b_in_HSE06": "0.20 -0.20 0.96", "quadrupole_coupling_eQVzz/h_MHz": {"HSE06": 3.48, "DD-PBE0": 3.56, "r²SCAN": 3.45, "PBEsol": 3.15}, "η_in_HSE06": 0.14}, {"nucleus": "⁷Li", "count": 1, "role": "the defect's own", "place_Å": "0.84 -0.84 -0.28", "from_the_nearest_atom_with_the_most_spin_Å": 3.85, "neighbours": "6 O at 1.99 to 2.26 Å and 1 B at 2.44 Å", "spin_on_each_atom": {"HSE06": 0.0, "DD-PBE0": 0.0, "r²SCAN": 0.0, "PBEsol": 0.0}, "isotropic_a_MHz": {"HSE06": -0.11, "DD-PBE0": -0.1, "PBEsol": -0.22}, "axial_b_MHz": {"HSE06": 0.45, "DD-PBE0": 0.48, "r²SCAN": 0.34, "PBEsol": 0.27}, "principal_values_in_HSE06_MHz": [0.79, -0.57, -0.54], "axis_of_b_in_HSE06": "0.62 -0.62 0.48", "quadrupole_coupling_eQVzz/h_MHz": {"HSE06": -0.08, "DD-PBE0": -0.08, "r²SCAN": -0.08, "PBEsol": -0.07}}, {"nucleus": "¹⁷O", "count": 1, "role": "the one with the most spin in HSE06", "place_Å": "-1.44 1.44 -2.38", "neighbours": "5 Mg at 2.13 to 2.20 Å", "spin_on_each_atom": {"HSE06": 0.759, "DD-PBE0": 0.832, "r²SCAN": 0.544, "PBEsol": 0.411}, "spin_in_its_sphere_in_HSE06": {"s": 0.011, "p": 0.608}, "isotropic_a_MHz": {"HSE06": -42.3, "DD-PBE0": -48.8, "r²SCAN": -64.9, "PBEsol": -17.6}, "core's_part_of_a_in_HSE06_MHz": 95.6, "axial_b_MHz": {"HSE06": -114, "DD-PBE0": -124, "r²SCAN": -82.5, "PBEsol": -60.3}, "principal_values_in_HSE06_MHz": [-270, 71.7, 71.6], "axis_of_b_in_HSE06": "0.01 -0.01 1.00", "quadrupole_coupling_eQVzz/h_MHz": {"HSE06": -14.5, "DD-PBE0": -15.9, "r²SCAN": -10.1, "PBEsol": -7.15}, "η_in_HSE06": 0.02}, {"nucleus": "¹⁷O", "count": 2, "place_Å": "-3.49 1.42 -4.42", "from_the_nearest_atom_with_the_most_spin_Å": 2.89, "neighbours": "6 Mg at 2.08 to 2.14 Å", "spin_on_each_atom": {"HSE06": 0.036, "DD-PBE0": 0.029, "r²SCAN": 0.041, "PBEsol": 0.04}, "spin_in_its_sphere_in_HSE06": {"s": 0.001, "p": 0.032}, "isotropic_a_MHz": {"HSE06": -2.84, "DD-PBE0": -3.3, "r²SCAN": -4.52, "PBEsol": -1.33}, "core's_part_of_a_in_HSE06_MHz": 5.25, "axial_b_MHz": {"HSE06": -6.46, "DD-PBE0": -5.36, "r²SCAN": -7.0, "PBEsol": -6.45}, "principal_values_in_HSE06_MHz": [-15.7, 3.63, 3.61], "axis_of_b_in_HSE06": "0.68 0.01 0.74", "quadrupole_coupling_eQVzz/h_MHz": {"HSE06": -0.78, "DD-PBE0": -0.69, "r²SCAN": -0.75, "PBEsol": -0.7}, "η_in_HSE06": 0.55}, {"nucleus": "¹⁷O", "count": 2, "place_Å": "-3.65 1.43 -0.26", "from_the_nearest_atom_with_the_most_spin_Å": 3.07, "neighbours": "5 Mg at 2.01 to 2.06 Å", "spin_on_each_atom": {"HSE06": 0.035, "DD-PBE0": 0.022, "r²SCAN": 0.063, "PBEsol": 0.065}, "spin_in_its_sphere_in_HSE06": {"s": 0.001, "p": 0.031}, "isotropic_a_MHz": {"HSE06": -3.47, "DD-PBE0": -3.26, "r²SCAN": -7.14, "PBEsol": -2.6}, "core's_part_of_a_in_HSE06_MHz": 4.95, "axial_b_MHz": {"HSE06": -6.07, "DD-PBE0": -4.07, "r²SCAN": -10.2, "PBEsol": -9.94}, "principal_values_in_HSE06_MHz": [-15.6, 2.61, 2.59], "axis_of_b_in_HSE06": "0.84 -0.03 -0.54", "quadrupole_coupling_eQVzz/h_MHz": {"HSE06": 0.92, "DD-PBE0": 0.95, "r²SCAN": 0.94, "PBEsol": 0.96}, "η_in_HSE06": 0.84}, {"nucleus": "¹⁷O", "count": 2, "place_Å": "-1.42 -0.66 -4.43", "from_the_nearest_atom_with_the_most_spin_Å": 2.94, "neighbours": "6 Mg at 2.09 to 2.13 Å", "spin_on_each_atom": {"HSE06": 0.029, "DD-PBE0": 0.022, "r²SCAN": 0.039, "PBEsol": 0.04}, "spin_in_its_sphere_in_HSE06": {"s": 0.001, "p": 0.026}, "isotropic_a_MHz": {"HSE06": -1.86, "DD-PBE0": -2.21, "r²SCAN": -4.2, "PBEsol": -1.36}, "core's_part_of_a_in_HSE06_MHz": 4.18, "axial_b_MHz": {"HSE06": -5.21, "DD-PBE0": -4.24, "r²SCAN": -6.64, "PBEsol": -6.53}, "principal_values_in_HSE06_MHz": [-12.3, 3.37, 3.34], "axis_of_b_in_HSE06": "0.00 0.68 0.73", "quadrupole_coupling_eQVzz/h_MHz": {"HSE06": -0.72, "DD-PBE0": -0.65, "r²SCAN": -0.76, "PBEsol": -0.7}, "η_in_HSE06": 0.63}, {"nucleus": "²⁵Mg", "count": 1, "place_Å": "-1.42 1.43 -4.58", "from_the_nearest_atom_with_the_most_spin_Å": 2.2, "neighbours": "6 O at 2.00 to 2.20 Å", "spin_on_each_atom": {"HSE06": 0.007, "DD-PBE0": 0.009, "r²SCAN": 0.004, "PBEsol": 0.005}, "spin_in_its_sphere_in_HSE06": {"s": -0.003, "p": 0.001, "d": 0.003}, "isotropic_a_MHz": {"HSE06": 6.31, "DD-PBE0": 5.77, "r²SCAN": 4.46, "PBEsol": 2.69}, "axial_b_MHz": {"HSE06": -0.82, "DD-PBE0": -0.96, "r²SCAN": -0.57, "PBEsol": -0.46}, "principal_values_in_HSE06_MHz": [7.13, 7.13, 4.66], "axis_of_b_in_HSE06": "0.01 -0.01 1.00", "quadrupole_coupling_eQVzz/h_MHz": {"HSE06": 4.91, "DD-PBE0": 5.88, "r²SCAN": 2.62, "PBEsol": 1.3}, "η_in_HSE06": 0.04}, {"nucleus": "²⁵Mg", "count": 2, "place_Å": "-1.43 3.58 -2.29", "from_the_nearest_atom_with_the_most_spin_Å": 2.14, "neighbours": "6 O at 2.04 to 2.14 Å", "spin_on_each_atom": {"HSE06": -0.006, "DD-PBE0": -0.005, "r²SCAN": -0.005, "PBEsol": -0.003}, "spin_in_its_sphere_in_HSE06": {"s": -0.001, "p": -0.001, "d": -0.001}, "isotropic_a_MHz": {"HSE06": 2.21, "DD-PBE0": 2.06, "r²SCAN": 2.11, "PBEsol": 1.85}, "axial_b_MHz": {"HSE06": -0.23, "DD-PBE0": -0.25, "r²SCAN": -0.12, "PBEsol": -0.1}, "principal_values_in_HSE06_MHz": [2.45, 2.41, 1.75], "axis_of_b_in_HSE06": "0.01 1.00 0.07", "quadrupole_coupling_eQVzz/h_MHz": {"HSE06": 3.45, "DD-PBE0": 3.98, "r²SCAN": 1.96, "PBEsol": 1.13}, "η_in_HSE06": 0.67}], "agreement_between_methods": {"about": "Each is against HSE06. The overlap is 1 − Σ|s − s′|/Σ(|s| + |s′|) over all atoms, and is 1 where their spins are the same. The counts and the mean are over the shells above that have a principal value of 5 MHz or more in HSE06, and the mean is of the changes' sizes, in the principal value whose axis lies nearest to that of HSE06's largest.", "DD-PBE0": {"overlap_of_the_atoms'_spins": 0.93, "shells_with_the_same_sign_of_a": "5 of 5", "same_strongest_shell": true, "mean_change_in_the_largest_principal_value_percent": 13}, "r²SCAN": {"overlap_of_the_atoms'_spins": 0.79, "shells_with_the_same_sign_of_a": "5 of 5", "same_strongest_shell": true, "mean_change_in_the_largest_principal_value_percent": 36}, "PBEsol": {"overlap_of_the_atoms'_spins": 0.66, "shells_with_the_same_sign_of_a": "5 of 5", "same_strongest_shell": true, "mean_change_in_the_largest_principal_value_percent": 35}}, "host_crystal": {"space_group": "Fm-3m", "primitive_cell_Å": ["2.1019 -2.1019 0.0000", "-2.1019 0.0000 -2.1019", "2.1019 2.1019 0.0000"], "supercell_matrix": [[1, 4, 5], [-1, -2, 3], [3, -2, -1]], "nearest_image_Å": 12.6}, "run_times": ["a rough start in PBEsol or PBEsol+U, an HSE06 relaxation, and the couplings in HSE06 and then in the three other methods, in VASP (160 atoms): 5,277 s on 16 vCPUs (AMD EPYC)."]}